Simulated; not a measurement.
{"formula": "Ag2MgGeO4", "space_group": "I-4", "property": "point defect", "of": {"defect": "Al on Ge's site"}, "method": {"name": "r²SCAN supercell at one k-point, searched from several starting structures in PBEsol, relaxed in VASP, given its energies by single points in our DFT code, corrected for its size, and set against HSE06's band edges", "program": "VASP 6.6.1 for the supercells' structures, with our DFT code for their energies, our DFT code for the band edges and the permittivity, and pydefect 0.10.1 for the correction", "known_error": "Twenty-four acceptors' levels were 0.26 eV from measured ones on average, and mostly too deep; formation energies were 0.5 eV off for Schottky and Frenkel pairs, nearly all in halides, and a like calculation of neutral oxygen vacancies was 0.8 eV off. All those tests but the oxygen vacancies' had VASP's energies for the supercells, and not our DFT code's. The cells weren't relaxed again in our DFT code, which would usually change the energies only slightly. A capture's relaxation and emission peak are more sensitive to that."}, "notes": ["Charges from +1 to −1 were calculated, in a supercell of 64 atoms whose images lie 10.1 Å apart. There, at one mean-value k-point, away from Γ, VASP relaxed eight defect structures with PBEsol, and then, with r²SCAN, the best at each charge that the defect held. A relaxation stops, often at its first step in the second functional, once it is predicted to gain under 4 meV more in the first or 8 meV in the second, and that gain is counted. One that runs out of steps may have up to 50 meV left. The size correction (after Kumagai and Oba) uses a static permittivity of 8.4 to 12.4 by axis.", "Only the nearest neighbours are listed, so longer bonds may be left out.", "The remaining notes are on the crystal's structure and ground state.", "r²SCAN puts Cu's and Ag's filled d levels too high, so such a compound's gap is typically 0.8 to 1.5 eV too narrow, and can close."], "caution": "Some of these results are doubtful; see the notes after them.", "values": {"host_band_gap_eV": 1.98, "stable_charges": [0, -1], "transition_levels": [{"charges": "0/-1", "above_valence_band_eV": 1.19, "below_conduction_band_eV": 0.79}], "formation_energy_with_fermi_level_at_valence_band_top_eV": {"0": 1.48, "-1": 2.67}, "formation_energy_with_fermi_level_in_mid_gap_eV": 1.48, "growth_for_these_energies": {"chemical_potentials_from_elements_at_0_K_eV": {"Al": -8.0, "Ge": -4.87}, "in_equilibrium_with": ["the phases into which the crystal would decompose, in its place", "solid Ag₄GeO₄ (structure by analogy)", "solid Mg₂GeO₄ from the Materials Project", "solid AgAlO₂ from the Materials Project", "solid Ag₅GeO₄ from the Materials Project", "solid MgGeO₃ from the Materials Project"]}, "unpaired_electrons": {"0": 1, "-1": 0}, "capture_of_a_carrier": {"charge_before": -1, "captures": "hole", "zero_phonon_line_eV": 1.19, "relaxation_energy_eV": 0.28, "mean_phonon_energy_meV": null, "huang_rhys_factor": null, "classical_barrier_to_nonradiative_capture_eV": null, "emission_peak_if_radiative_eV": 0.91, "emission_width_at_300_K_eV": 0.28}}, "structure": {"cell": {"a": 5.054, "c": 8.599}, "sites": [["Ag", "2a", 0, 0, 0], ["Ag", "2c", 0, 0.5, 0.25], ["Mg", "2b", 0, 0, 0.5], ["Ge", "2d", 0, 0.5, 0.75], ["O", "8g", 0.1624, 0.2665, 0.6324]], "relaxed_in": "r²SCAN", "starting_structure": "a calculated one from the Alexandria database"}, "ground_state": {"method": "r²SCAN", "program": "our DFT code", "energy_above_hull_meV_per_atom": 42, "magnetic_order": "none"}, "notes_on_the_results": {"notes": ["Aligned by the mean electrostatic potential, HSE06's valence-band top lies 0.87 eV below r²SCAN's, and its conduction-band bottom 0.34 eV above r²SCAN's, whose gap is 0.78 eV with the supercell's settings. Unless it is said below, a deep level stays put while those edges move, so its depth changes by that edge's shift.", "The formation energies and levels are from single points in our DFT code with r²SCAN, at the same k-point, on the structures that VASP relaxed: the perfect cell's and the defect's at charges of +1, 0 and −1, and also as the trapped hole distorts it. The elements' energies are our DFT code's too, as the chemical potentials are. The structures, the spins, the orbitals that decide which states count and the relaxation that follows a capture are VASP's. So are r²SCAN's own gap and band edges above, and the energy by which the perfect crystal traps a carrier, which therefore compares only roughly with the energies here.", "At a charge of −1, it has 4 O at 1.76 Å, where Ge had 4 O at 1.76 Å. At a charge of 0, with one unpaired electron, it has 4 O at 1.76 Å, where Ge had 4 O at 1.76 Å.", "By these energies the crystal can't form from O₂ at 1000 K and 1 bar (−1.10 eV for O), so, of the growths that its competing phases allow, the one that needs the least of that gas is taken, whether or not it is the best. These energies put the crystal 42 meV per atom above its competing phases of other formulas, so it is taken as level with them, which narrows the chemical potentials' range or fixes them.", "At a charge of −1 the defect can capture a hole from the valence-band top, which frees 1.19 eV. The atoms then move, by 3.7 amu^½ Å in mass-weighted distance, and give 0.28 eV to phonons, so the emission peaks at 0.91 eV. Of that relaxation, 0.22 eV is the correction for the cell's size, mostly for the ions' polarisation beyond it. The motion and its forces are only those within the cell. They relax too little within the cell for the phonons' energy to be told from noise, but by a classical estimate the band is 0.28 eV wide at half its height at 300 K. As it came, that energy is 40 meV, for a Huang–Rhys factor of 7.0, which is only for information. The two states' parabolas cross 0.74 eV up, which is the classical barrier to capture without light. Any error in HSE06's gap passes into these energies. With so little relaxation the barrier can't be told from noise either. The hole is taken from its band's edge, though by this method it first traps itself in this crystal, by 0.56 eV, which would lower the zero-phonon line by as much. In our tests in GaN, this method's emission peaks were 0.15 to 0.9 eV too low.", "With the Fermi level at the valence-band top, the formation energy is 2.50 eV at a charge of +1. By these runs that charge is never stable, and in a larger cell the defect may not keep it."]}, "run_times": {"this_property": ["Our DFT code, r²SCAN single point, 6 runs: from 3 s (8 atoms, 75 k-points) to 89 s (64 atoms, 1 k-point, spin-polarised) on 4 vCPUs, summing to 3.8 min.", "Our DFT code, HSE06 single point with band energies (8 atoms, 128 k-points, bands at 1 k-point): 35 s on 16 vCPUs (Intel Xeon).", "Our DFT code, r²SCAN single point with band energies, 2 runs (8 atoms, 6×6×6 k-mesh): 6 s (bands at 4 k-points) and 22 s (bands at 18 k-points) on 4 vCPUs (Intel Xeon).", "Our DFT code, r²SCAN DFPT Γ-point phonons, permittivity and Born charges with their ground state (8 atoms, 6×6×6 k-mesh, further k-points of its own for the field's response): 1.9 min on 4 vCPUs (AMD EPYC 9R45).", "pydefect, finite-size charge corrections, 16 runs: 2 to 3 s each on 4 vCPUs, summing to 36 s.", "Its runs, timed or not, include those on the perfect crystal, and any on an element, but not those behind its hull of competing phases."]}}